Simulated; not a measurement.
{"formula": "Bi4Te3Se3", "space_group": "R3m", "property": "Seebeck coefficient against doping and temperature", "of": {"carriers": "holes"}, "method": {"name": "Boltzmann equation at a constant relaxation time, on HSE06's bands with spin–orbit coupling, as our own script fitted them to its levels and r²SCAN's", "program": "The DFT code and BoltzTraP2 26.3.1", "known_error": "In our tests on five undoped semimetals at 300 K, it had the wrong sign in two, and missed the measured coefficients by 8 to 79 μV/K, while it gave another, Fe₂VAl, a false gap of about 1 eV. In later tests with the DFT code on ScAs and WSi₂, whose bands overlap by over 1 eV, it had the right signs, and missed their small coefficients by up to 7 μV/K. In our tests on 16 doped crystals with gaps under 1 eV in r²SCAN, it missed 66 measured coefficients by 20 μV/K in the median, and nine in ten by under 70. Our checks add no k-points between the lines that a note describes, so a value can occasionally be off by several times what they show, above all where many bands cross near an edge, as in a supercell."}, "notes": ["Each mass is that of one parabolic band with as many holes and the same conductivity or Seebeck coefficient. Those are of the holes alone, and count the undoped crystal's own among them.", "The values without an axis are for grains of all orientations side by side.", "While one sign of carrier conducts, the coefficient depends on how the relaxation time changes with energy, and not on its length. The second set of values has scattering in proportion to the density of states, which in doped crystals missed measurements by more, nearly always falling short, and sometimes had the wrong sign.", "The highest power factor is sought among the dopings of 10¹⁷ to 10²¹ per cm³ that give the coefficient the carriers' own sign, and leave the Fermi level within 0.5 eV of the gap.", "Doping only moves the Fermi level in the static crystal's bands, which is crude at 10²¹ per cm³. Phonon drag and polarons are left out, and whether the crystal can be so doped or so heated isn't calculated.", "The remaining notes are on the crystal's structure and ground state.", "The ground state's two gaps alone don't show whether spin–orbit coupling has inverted the bands.", "Without spin–orbit coupling, the gap in r²SCAN+rVV10 of a compound of Pb, Bi or Po can be far wider than the real one, as it is in PbTe and Bi₂Te₃.", "With spin–orbit coupling a gap in r²SCAN+rVV10 is usually too narrow, unless the bands are inverted, so it needn't be nearer the real one than the gap without."], "caution": "Some of these results are doubtful; see the notes after them.", "structure": {"cell": {"a": 4.264, "c": 60.932}, "sites": [["Bi", "3a", 0, 0, 0], ["Bi", "3a", 0, 0, 0.1012], ["Bi", "3a", 0, 0, 0.4961], ["Bi", "3a", 0, 0, 0.6054], ["Te", "3a", 0, 0, 0.1919], ["Te", "3a", 0, 0, 0.6957], ["Te", "3a", 0, 0, 0.9095], ["Se", "3a", 0, 0, 0.3024], ["Se", "3a", 0, 0, 0.4101], ["Se", "3a", 0, 0, 0.7985]], "relaxed_in": "r²SCAN+rVV10", "starting_structure": "a calculated one from the Materials Project"}, "values": {"net_doping_per_cm3": [1e+18, 1e+19, 1e+20, 1e+21], "seebeck_coefficient_microvolt_per_K": {"300 K": [296, 264, 115, 20], "600 K": [26, 161, 187, 55], "900 K": [-7, 35, 196, 97]}, "seebeck_coefficient_with_scattering_by_density_of_states_microvolt_per_K": {"300 K": [71, 184, 56, -3], "600 K": [-165, -101, 94, 4], "900 K": [-138, -136, -10, 20]}, "seebeck_coefficient_by_axis_microvolt_per_K": {"a": {"300 K": [281, 262, 111, 23], "600 K": [-1, 138, 183, 56], "900 K": [-32, 9, 185, 93]}, "c": {"300 K": [404, 284, 142, 3], "600 K": [320, 334, 209, 52], "900 K": [289, 300, 252, 114]}}, "conductivity_over_relaxation_time_1e18_per_ohm_m_s": {"300 K": [0.11, 0.75, 5.5, 28], "600 K": [0.86, 0.97, 4.6, 26], "900 K": [2.3, 2.3, 4.2, 24]}, "conductivity_over_relaxation_time_by_axis_1e18_per_ohm_m_s": {"a": {"300 K": [0.15, 0.98, 7.1, 35], "600 K": [1.2, 1.3, 5.8, 32], "900 K": [3.2, 3.1, 5.3, 29]}, "c": {"300 K": [0.039, 0.3, 2.5, 15], "600 K": [0.21, 0.35, 2.3, 14], "900 K": [0.51, 0.61, 2.0, 14]}}, "undoped_seebeck_coefficient_microvolt_per_K": {"300 K": 27, "600 K": 8, "900 K": -12}, "undoped_seebeck_coefficient_with_scattering_by_density_of_states_microvolt_per_K": {"300 K": -199, "600 K": -168, "900 K": -138}, "undoped_seebeck_coefficient_by_axis_microvolt_per_K": {"a": {"300 K": 3, "600 K": -18, "900 K": -36}, "c": {"300 K": null, "600 K": 314, "900 K": 288}}, "undoped_conductivity_over_relaxation_time_1e18_per_ohm_m_s": {"300 K": 0.082, "600 K": 0.87, "900 K": 2.3}, "undoped_conductivity_over_relaxation_time_by_axis_1e18_per_ohm_m_s": {"a": {"300 K": 0.11, "600 K": 1.2, "900 K": 3.2}, "c": {"300 K": null, "600 K": 0.2, "900 K": 0.5}}, "undoped_carriers_of_each_sign_per_cm3": {"300 K": 4.9e+17, "600 K": 6.8e+18, "900 K": 2.1e+19}, "fermi_level_below_the_valence_band_top_eV": {"300 K": [-0.07, -0.02, 0.07, 0.26], "600 K": [-0.12, -0.09, 0.03, 0.25], "900 K": [-0.16, -0.14, -0.02, 0.23]}, "conductivity_mass_in_electron_masses": {"300 K": [0.36, 0.38, 0.51, 1.0], "600 K": [0.54, 0.55, 0.61, 1.1], "900 K": [0.72, 0.72, 0.76, 1.2]}, "seebeck_mass_in_electron_masses": {"300 K": [0.76, 0.78, 0.92, 0.65], "600 K": [0.92, 0.92, 0.97, 0.93], "900 K": [1.0, 1.0, 1.0, 1.2]}, "highest_power_factor_over_relaxation_time_1e10_W_per_m_K2_s": {"300 K": 7.5, "600 K": 17, "900 K": 25}, "doping_at_that_power_factor_per_cm3": {"300 K": 6e+19, "600 K": 2e+20, "900 K": 4e+20}, "seebeck_coefficient_at_that_power_factor_microvolt_per_K": {"300 K": 140, "600 K": 151, "900 K": 146}, "gap_of_these_bands_eV": 0.17}, "ground_state": {"method": "r²SCAN+rVV10", "program": "dft", "energy_above_hull_meV_per_atom": 1, "magnetic_order": "none"}, "notes_on_the_results": {"notes": ["The bands are r²SCAN's, corrected by a fit to HSE06's own levels at 34 k-points. Near the edges the fit misses a point that is left out of it by about 7 meV, on average.", "The bands have a gap of 0.17 eV, against a gap of 0.16 eV in r²SCAN with spin–orbit coupling. HSE06 was made self-consistent on a thin k-mesh, which can widen a narrow gap by about 0.05 eV.", "The sums count the calculated bands' states within 1.2 eV of the band edges, with BoltzTraP2's limit on the Fermi function's argument (fd._FD_XMAX) set to 60. For the second set, our script finds the mean squared velocity at each energy in bins of 0.005 meV, on up to eight randomly shifted k-meshes.", "BoltzTraP2 interpolated the bands from 732 k-points that symmetry leaves distinct, and misses further points near the edges by about 2 meV. The crystal's lattice planes lie up to 20.3 Å apart, so each k-point near a band edge was put on a line of 16 across the zone, at right angles to those planes. As a check, the sums were repeated with lines of half as many, and with a Fourier series that is smoother from one line to the next, and on a coarser mesh of the interpolated bands, each time with other random shifts. That changes the given tables of Seebeck coefficients and conductivities by 5% or less, with a coefficient's size taken as at least 86 μV/K and at most 500. Any that it changes by over 5%, or doesn't give, is null, as is an axis's coefficient wherever its conductivity is. So is any mass or power factor that rests on one, or itself changes by over 10%, or whose best doping isn't settled.", "The undoped crystal's own electrons and holes change the coefficient by 10 μV/K or more up to 10¹⁸ per cm³ at 300 K, up to 10¹⁹ at 600 K and up to 10²⁰ at 900 K, and the second set's often at heavier doping and lower temperature too. Those values, of which some even have their sign reversed, hang on the gap, and on giving electrons and holes the same relaxation time.", "The undoped values hang on the gap, and the coefficient above all on the assumption that electrons and holes have the same relaxation time. At 300 and 600 K the two sets disagree even in its sign, so the bands alone don't settle it."]}, "run_times": {"this_property": ["r²SCAN single point, 2 runs (10 atoms): 17 s (169 k-points) and 19 s (49 k-points) on 4 vCPUs.", "r²SCAN single point with band energies, 2 runs (10 atoms, 100 k-points): 13 s (bands at 7 k-points) and 29 s (bands at 55 k-points) on 4 vCPUs (AMD EPYC).", "r²SCAN+SOC single point with band energies, 13 runs (10 atoms, 64 k-points): from 15 s (bands at 4 k-points) to 2.3 min (bands at 90 k-points) on 16 vCPUs, summing to 17 min.", "Gaussian-process model of a hybrid's correction to the bands, 3 runs: 1 to 2 s each on 4 vCPUs (AMD EPYC), summing to 4 s.", "HSE06+SOC single point with band energies, 3 runs (10 atoms, 16 k-points, light settings): from 2.5 min to 5.7 min (both of those: bands at 9 k-points) on 32 vCPUs (AMD EPYC), summing to 12 min.", "BoltzTraP2, band interpolation and Boltzmann transport, 4 runs (10 atoms, 20 bands): from 35 s (372 irreducible k-points) to 54 s (732 irreducible k-points) on 4 vCPUs (Intel Xeon), summing to 2.8 min.", "Together these used 11 vCPU-hours."]}}